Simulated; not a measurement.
{"formula": "NiRh2Ir3", "space_group": "C2/c", "property": "relaxed structure and formation energy", "method": {"name": "r²SCAN", "program": "our DFT code", "known_error": "On magnetic metals in our tests, it missed measured formation enthalpies by 0.08 eV per atom and volumes by 2% on average. Its competing phases and elements may have used any of our builds. Put on one zero, their energies agreed within 0.13 meV per atom in nine of ten, but about one magnetic run in fifty ended in another state."}, "notes": ["A learned potential took the relaxation's first steps, and DFT finished it. No distortion of lower symmetry was looked for, except any that an order of spins or orbitals brings, so the crystal may be unstable against one.", "The values with spin–orbit coupling rest on a further run, with no atom moved and the spins started along c. All the others leave it out. In our tests on six compounds, our DFT code and VASP differed by 0.01 eV per atom on average in the coupling's effect on the formation energy.", "The hull is built from a list of measured and predicted phases of these elements, in the same method. Most of those were relaxed by a learned potential and then loosely by DFT, which in a few left the potential's cell as it was.", "In our tests the cohesive energies of 22 transition metals missed by 0.4 eV per atom on average, and a compound carries its elements' errors in proportion.", "The states at the Fermi level are averaged over about 0.1 eV.", "A label such as Ir1 counts that element's sites, in the structure's order.", "The formation energy is relative to ferromagnetic fcc Ni, fcc Rh and fcc Ir.", "Our list of phases has no other structure of this formula, so none was compared.", "r²SCAN can give a metal moments that are too large, or that the real one lacks, and can choose the wrong order."], "caution": "Some of these results are doubtful; see the notes after them.", "values": {"formation_energy_eV_per_atom": 0.013, "energy_above_hull_meV_per_atom": 38, "cohesive_energy_eV_per_atom": 6.14, "band_gap_eV": 0.0, "states_at_fermi_level_per_eV_per_atom": 1.16, "unenhanced_sommerfeld_coefficient_mJ_per_K2_per_mol_of_atoms": 2.73, "density_g_per_cm3": 17.17, "volume_Å3_per_atom": 13.56, "magnetic_order": "ferromagnetic", "kind_of_order_is_decided_in_this_method": false, "net_moment_μB_per_formula_unit": 1.41, "formation_energy_with_spin_orbit_eV_per_atom": 0.0, "band_gap_with_spin_orbit_eV": 0.0, "states_at_fermi_level_with_spin_orbit_per_eV_per_atom": 1.15, "dimensions_of_bonding": 3, "is_polar": false, "nearest_neighbours_Å": {"Ni–Rh": 2.64, "Ir–Ir": 2.65}, "neighbours": {"Ni": "4 Rh (2 at 2.64 and 2 at 2.66 Å), 2 Ni at 2.65 Å and 6 Ir (3 at 2.67, 1 at 2.68 and 2 at 2.70 Å) [cuboctahedron]", "Rh": "2 Ni at 2.64 and 2.66 Å, 7 Ir at 2.67 to 2.72 Å and 3 Rh (2 at 2.67 and 1 at 2.72 Å) [cuboctahedron]", "Ir1": "6 Ir (4 at 2.65 and 2 at 2.66 Å), 2 Rh at 2.67 Å and 4 Ni (1 at 2.67, 1 at 2.68 and 2 at 2.70 Å) [cuboctahedron]", "Ir2": "5 Ir at 2.65 to 2.70 Å, 6 Rh at 2.67 to 2.72 Å and 1 Ni at 2.67 Å [cuboctahedron]"}, "lowest_mixture_of_other_formulas": [{"formula": "Rh4Ir5", "space_group": "I4/mmm", "share_of_atoms": 0.5, "formation_energy_eV_per_atom": -0.028, "structure_is_from": "OQMD"}, {"formula": "NiIr", "space_group": "I4_1/amd", "share_of_atoms": 0.333, "formation_energy_eV_per_atom": -0.021, "structure_is_from": "Alexandria"}, {"formula": "Rh2Ir", "space_group": "Immm", "share_of_atoms": 0.167, "formation_energy_eV_per_atom": -0.025, "structure_is_from": "Alexandria"}], "energy_above_that_mixture_meV_per_atom": 38}, "structure": {"cell": {"a": 13.111, "b": 5.349, "c": 4.641, "beta": 90.07}, "sites": [["Ni", "4e", 0, 0.1206, 0.25], ["Rh", "8f", 0.1648, 0.1243, 0.9174], ["Ir", "4e", 0, 0.6201, 0.25], ["Ir", "8f", 0.1652, 0.374, 0.4189]], "relaxed_in": "r²SCAN", "before_relaxation": {"source": "a calculated one from the Alexandria database", "space_group": "C2/c", "cell": {"a": 13.239, "b": 5.386, "c": 4.693, "beta": 90.02}, "sites": [["Ni", "4e", 0, 0.123, 0.25], ["Rh", "8f", 0.1653, 0.1247, 0.9174], ["Ir", "4e", 0, 0.6207, 0.25], ["Ir", "8f", 0.1652, 0.3743, 0.4186]]}}, "notes_on_the_results": {"notes": ["The magnetic order is undecided, since the lowest states are too close to rank with confidence."]}, "run_times": {"relaxation_and_ground_state": ["The learned potential PET-OMat, first guess at the structure, which DFT may not use (12 atoms): 10 s on 4 vCPUs (Intel Xeon).", "Our DFT code, r²SCAN single point, 2 runs (12 atoms): 15 s (60 k-points, spin-polarised) and 20 s (270 k-points, light settings) on 4 vCPUs (AMD EPYC).", "Our DFT code, r²SCAN single point, 17 runs (spin-polarised): from 13 s (12 atoms, 270 k-points, light settings) to 4.8 min (48 atoms, 180 k-points) on 16 vCPUs, summing to 18 min.", "Our DFT code, r²SCAN relaxation, 3 runs (spin-polarised): from 27 s (12 atoms, 216 k-points, 5 steps) to 3.8 min (48 atoms, 80 k-points, 4 steps) on 16 vCPUs (AMD EPYC), summing to 5.2 min.", "Our DFT code, r²SCAN single point with band energies (12 atoms, 720 k-points, bands at 320 k-points, spin-polarised): 58 s on 16 vCPUs (AMD EPYC).", "Our DFT code, r²SCAN single point with density of states (12 atoms, 135 k-points, 1,080-point k-mesh for the density of states, spin-polarised): 32 s on 16 vCPUs (AMD EPYC).", "Our DFT code, r²SCAN+SOC single point with density of states (12 atoms, 135 k-points, 1,080-point k-mesh for the density of states): 94 s on 16 vCPUs (AMD EPYC).", "Together these used 7.1 vCPU-hours."]}}